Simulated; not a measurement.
{"formula": "CaB4O7", "space_group": "Pmn2_1", "property": "lattice thermal conductivity", "of": {"temperature_K": 600}, "method": {"name": "the phonons' Boltzmann equation with three-phonon, four-phonon and isotope scattering, and wave-like tunnelling between branches, on forces from r²SCAN", "program": "The DFT code, phono3py 4.13 and FourPhonon 1.3, with our own scripts for the force constants", "known_error": "In our test of r²SCAN near 300 K on 44 crystals that are bonded in three dimensions, it lay typically 13% above single crystals' measured values and 50% above polycrystals', and one in ten was off by a factor of 2."}, "notes": ["The crystal is taken as perfectly ordered, and any mixing of its elements on one kind of site, as in a solid solution, would usually lower the conductivity, and greatly if their masses differ widely.", "The conductivity is a mean over directions, for the perfect lattice as it is at 0 K, whether or not that survives to this temperature.", "The force constants were fitted to the forces in 70 randomly displaced supercells, with Born charges found by perturbation theory with r²SCAN.", "The strongest bonds set the cubic forces' share, which says little of a loosely held atom.", "The carriers' medians are weighted by the heat that each mode carries, and that of the free path needn't be the product of the other two. These medians follow whichever modes still carry the heat, so more scattering can raise them.", "Branches are counted from the lowest at each wavevector.", "The phonons' mesh has 243 wavevectors, and a listed mode's share of the heat is that of all its equivalent wavevectors together. The modes nearest Γ also stand for the longer waves that the mesh misses, so their shares, and those of the lowest frequencies, depend on the mesh.", "Tunnelling between branches is in the conductivity, and is left out of the shares of the heat and of the medians.", "The grains' walls are taken to scatter every phonon. The values by axis within one grain have the bulk crystal's tunnelling.", "An element's sites are numbered in the order in which the structure lists them.", "Wavevectors q are in the reciprocal axes of the conventional cell.", "The remaining notes are on the crystal's structure and ground state.", "A real form can lie above another if it is made at high pressure or temperature. DFT can also misrank two forms, as r²SCAN puts rutile above anatase, and hcp Co above bcc.", "The gap in r²SCAN is typically 20 to 30% too narrow, by our tests."], "caution": "The crystal's structure or ground state is in some doubt; see the notes after the results.", "structure": {"cell": {"a": 10.583, "b": 4.367, "c": 4.192}, "sites": [["Ca", "2a", 0, 0.1955, 0], ["B", "4b", 0.1206, 0.6731, 0.4933], ["B", "4b", 0.2493, 0.8218, 0.0164], ["O", "2a", 0, 0.7831, 0.6033], ["O", "4b", 0.1336, 0.7229, 0.1529], ["O", "4b", 0.1378, 0.3522, 0.5704], ["O", "4b", 0.2251, 0.8629, 0.6571]], "relaxed_in": "r²SCAN", "starting_structure": "a calculated one from the Materials Project"}, "values": {"conductivity_W_per_m_K": 5.2, "conductivity_by_axis_W_per_m_K": {"a": 3.9, "b": 5.9, "c": 5.8}, "isotopically_pure_conductivity_W_per_m_K": 5.4, "conductivity_in_100_nm_grains_W_per_m_K": 4.7, "conductivity_by_axis_within_one_100_nm_grain_W_per_m_K": {"a": 3.6, "b": 5.3, "c": 5.3}, "frequency_below_which_heat_is_carried_in_100_nm_grains_cm-1": {"50%": 269, "90%": 737}, "percent_of_heat_by_the_lowest_three_branches_in_100_nm_grains": 32, "lattice_thermal_diffusivity_mm2_per_s": 1.3, "isochoric_heat_capacity_MJ_per_m3_K": 4.08, "heat_carriers": {"median_free_path_nm": 2.9, "median_speed_km_per_s": 3.2, "median_lifetime_ps": 1.1, "percent_of_heat_capacity_that_carries_half_the_heat": 4.0}, "frequency_below_which_heat_is_carried_cm-1": {"50%": 211, "90%": 700}, "percent_of_heat_by_frequency_cm-1": {"0 to 100": 31, "100 to 200": 17, "200 to 300": 10, "300 to 400": 10, "400 to 500": 7, "500 to 600": 7, "600 to 700": 7, "700 to 800": 3, "800 to 900": 2, "900 to 1000": 2, "over 1000": 4}, "percent_of_heat_by_branch": {"1": 12, "2": 16, "3": 10, "4": 2, "5": 2, "6": 1, "7 to 72": 57}, "modes_that_carry_the_most_heat": [{"branch": 3, "at": "q = (0, 1/9, 0)", "equivalent_wavevectors": 2, "frequency_cm-1": 82, "speed_km_per_s": 8.8, "lifetime_ps": 7.9, "percent_of_heat": 4.2}, {"branch": 3, "at": "q = (0, 0, 1/9)", "equivalent_wavevectors": 2, "frequency_cm-1": 93, "speed_km_per_s": 9.7, "lifetime_ps": 4.5, "percent_of_heat": 3.1}, {"branch": 1, "at": "q = (1/3, 1/9, 0)", "equivalent_wavevectors": 4, "frequency_cm-1": 77, "speed_km_per_s": 4.9, "lifetime_ps": 6.9, "percent_of_heat": 2.4}, {"branch": 2, "at": "q = (0, 1/9, 1/9)", "equivalent_wavevectors": 4, "frequency_cm-1": 77, "speed_km_per_s": 5.3, "lifetime_ps": 6.1, "percent_of_heat": 2.2}, {"branch": 2, "at": "q = (0, 0, 1/9)", "equivalent_wavevectors": 2, "frequency_cm-1": 52, "speed_km_per_s": 5.7, "lifetime_ps": 9.3, "percent_of_heat": 2.2}, {"branch": 2, "at": "q = (0, 1/9, 0)", "equivalent_wavevectors": 2, "frequency_cm-1": 51, "speed_km_per_s": 5.8, "lifetime_ps": 9.0, "percent_of_heat": 2.1}, {"branch": 2, "at": "q = (1/3, 0, 0)", "equivalent_wavevectors": 2, "frequency_cm-1": 63, "speed_km_per_s": 5.7, "lifetime_ps": 6.0, "percent_of_heat": 1.9}, {"branch": 2, "at": "q = (1/3, 1/9, 0)", "equivalent_wavevectors": 4, "frequency_cm-1": 81, "speed_km_per_s": 5.6, "lifetime_ps": 3.9, "percent_of_heat": 1.7}], "heat_capacity_weighted_anharmonic_linewidth_percent_of_frequency": 2.2, "cubic_forces_at_classical_thermal_displacements_percent_of_harmonic": 14, "four_phonon_percent_of_heat_carrying_phonons_scattering": 13, "tunnelling_percent_of_conductivity": 20}, "ground_state": {"method": "r²SCAN", "program": "dft", "energy_above_hull_meV_per_atom": 6, "magnetic_order": "none"}, "notes_on_the_results": {"notes": ["The conductivity would be 14% higher without four-phonon scattering, and unchanged in the relaxation-time approximation.", "Our own correction for the longest sound waves, which phono3py's mesh samples poorly, gives 9% of the conductivity.", "Tunnelling isn't calculated again for the mean values without four-phonon scattering, with one isotope of each element and in grains, but is held at 1.1 W/(m K).", "By the fitted force constants, the lowest optical mode at Γ is 112 cm⁻¹, moving the atoms mostly along b, with 97% of its kinetic energy on Ca; and the lowest mode of the waves that double the cell, at q = (1/2, 0, 0), is 81 cm⁻¹, moving the atoms mostly along b, with 44% of its kinetic energy on O (14% on O2 and 13% on O4), 39% on Ca and 17% on B.", "A separate calculation of its harmonic spectrum, by frozen waves, found no imaginary mode at its own wavevectors.", "The remaining notes are on the crystal's structure and ground state.", "The crystal lies 6 meV per atom above another structure of this formula, one from the Materials Project in space group P2_1/c."]}, "run_times": {"this_property": ["Drawing of randomly displaced supercells: 3 s on 4 vCPUs (Intel Xeon).", "r²SCAN single point, 70 runs: from 6 s (72 atoms, 2×2×2 k-mesh) to 22 s (120 atoms, 8 k-points) on 16 vCPUs (AMD EPYC), summing to 14 min.", "r²SCAN single point, 4 runs: from 14 s (72 atoms, 6 k-points) to 17 s (120 atoms, 2 k-points) on 4 vCPUs (AMD EPYC), summing to 63 s.", "r²SCAN DFPT permittivity and Born charges with their ground state (24 atoms, 60 k-points, further k-points of its own for the field's response): 16 s on 16 vCPUs (AMD EPYC).", "phono3py and FourPhonon, phonon Boltzmann transport with three-phonon scattering and randomly sampled four-phonon processes, after a fit of force constants to given forces (24 atoms, 243 three-phonon q-points): 8.2 min on 16 vCPUs (AMD EPYC).", "Together these used 6.1 vCPU-hours."]}}